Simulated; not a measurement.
{"formula": "Ru2InSn", "space_group": "Fm-3m", "property": "plasma frequency and Fermi velocity", "method": {"name": "r²SCAN", "program": "The DFT code and BoltzTraP2 26.3.1", "known_error": "In our tests on 28 metals, its plasma frequencies missed the measured ones by 13% in the median and were mostly too high, most of all in the magnets Fe and FeSn, at 1.7 and 2.6 times the measured."}, "notes": ["BoltzTraP2 interpolated the bands from 120 irreducible k-points. The sums over the Fermi surface are at 300 K, without spin–orbit coupling. The plasma frequency is Drude's, unscreened. All electrons are taken to have one mean free path λ, which isn't calculated. Correlations that make electrons heavier are left out."], "values": {"plasma_frequency_eV": 5.79, "rms_fermi_velocity_1e5_m_per_s": 8.13, "resistivity_times_mean_free_path_1e-16_ohm_m2": 12.1}, "structure": {"cell": {"a": 6.393}, "sites": [["Ru", "8c", 0.25, 0.25, 0.25], ["In", "4a", 0, 0, 0], ["Sn", "4b", 0.5, 0.5, 0.5]], "relaxed_in": "r²SCAN", "starting_structure": "a calculated one from the Alexandria database"}, "ground_state": {"method": "r²SCAN", "program": "dft", "energy_above_hull_meV_per_atom": 62, "magnetic_order": "none"}, "notes_on_the_results": {"notes": ["On their own k-mesh, these sums have 0.32 states per eV and atom at the Fermi level."]}, "run_times": {"this_property": ["r²SCAN single point with band energies, 3 runs (4 atoms, 9×9×9 k-mesh): from 6 s (bands at 47 k-points) to 8 s (bands at 320 k-points) on 4 vCPUs (AMD EPYC), summing to 22 s.", "BoltzTraP2, band interpolation and Boltzmann transport, 2 runs (4 atoms, 6 bands): 11 s (120 irreducible k-points) and 14 s (47 irreducible k-points) on 4 vCPUs (AMD EPYC).", "Together these used 3.1 vCPU-minutes."]}}